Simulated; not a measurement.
{"property": "adsorption energy beyond DFT", "adsorbate": "AcOH", "adsorbate_name": "acetic acid", "adsorbate_formula": "C2H4O2", "surface": "Ru(0001), with a quarter layer of O in hcp hollows (2×2)", "series": ["Adsorption of the carboxylic acids, RCOOH, on Ru(0001), with a quarter layer of O in hcp hollows (2×2), changing the group R", "Adsorption of AcOH on metals with adsorbed O, changing the metal, with its usual cover of O", "Adsorption of AcOH on the metals, nitrides and oxides that meet in selective deposition, changing the surface", "Adsorption of AcOH on Ru(0001), changing how the surface is ended"], "definition": "The energy of the slab with one adsorbate, less those of the relaxed clean slab and the free adsorbate, so that a negative one means binding. It has no zero-point, thermal or spin–orbit term.", "slab": "The slab was cut from the bulk crystal, with 4 atomic layers. The lowest 2 are held at the bulk's places. Its cell has 64 Ru and 4 O, and one adsorbate on one side, which is 0.99 per nm².", "structures": "A value beyond DFT is from single points on r²SCAN+rVV10's lattice and structures, and not at its own minimum. The structure with the adsorbate is the lowest found in which it stays whole, from poses that learned potentials proposed. 1 of its O is bonded to 1 Ru of the surface. It donates 1 hydrogen bond.", "methods": {"RPA": "Exact exchange and the RPA's correlation on PBEsol's orbitals, with PAW, cutoffs of 570 eV for the orbitals and 200 eV for the response, and the DFT code's own corrections for that cutoff and for the mesh. It takes the whole slab, without spin, in a cell 24 Å high, with a shifted 2×2 mesh, and the free adsorbate in a box. The slab has Fermi–Dirac smearing of 0.1 eV.", "the functionals": "Plane-wave PAW DFT, with a dipole correction and Gaussian smearing of 0.2 eV, extrapolated to none. r²SCAN+rVV10 relaxed the slabs at a cutoff of 570 eV with a shifted 2×2 mesh, and their energies are single points with a shifted 3×3 mesh. rev-vdW-DF2 and vdW-DF2 each relaxed the lowest structure and its references again, with no search of its own (so a looser form may be lower in it) and with the slab scaled to its own lattice, at 510 eV (570 for vdW-DF2). The free adsorbate is in a box, at Γ with 0.01 eV of smearing. The DFT code's cutoffs are the middle of a smooth edge, and its single points have its search for lower electronic states. The slab's runs have no spin."}, "known_errors": {"beyond DFT": "This sort of face and adsorbate is unchecked against measurements. Against 16 measured energies of NH₃ and small organic molecules on Cu, Ag, Au and Pt, RPA erred by 0.12 eV (18%) on average, and missed our marks for changes between like cases; r²SCAN+rVV10 erred by 0.22 eV (31%) in the same cases. In tests of convergence alone, a finer mesh or a higher response cutoff moved the RPA by 0.01 eV (1%) on average.", "the functionals": "This sort of face wasn't checked against measurements. On others r²SCAN+rVV10 mostly bound small adsorbates too strongly, with mean errors of 23% for atoms, radicals and CO on bare metals, 31% for other molecules there and 41% on bare conducting compounds. Against the RPA on its own structures, on Cu, Ru, Mo and TiN, r²SCAN+rVV10 bound molecules more strongly by 0.42 eV on average (44%, in 38 cases), and atoms and radicals by 0.45 eV (12%, in 17). rev-vdW-DF2 did so by 21% and 13%. In 70 random cases, two searches that were at least as thorough as this one differed by over 0.05 eV in five (by up to 1.2 eV, or about 50%), and in a sixth only one of them found a minimum with the molecule whole. So a lower structure is missed in a few per cent or more. In 25 cases, 1.3 to 2 times the area moved the energy by 0.02 eV on average (1%), and 0.19 at most. On ten metallic faces two more held layers moved CO's and O's energies by 0.06 eV on average (2%), and by 0.13 at most."}, "adsorption_energy_eV": {"RPA": -1.06, "r²SCAN+rVV10": -1.38, "rev-vdW-DF2": -1.18, "vdW-DF2": -0.97}, "agreement": "All the methods agree on the sign.", "structure": {"about": "In Å, from the slab's nearest atom, with z along the outward normal.", "cell_ang": [[10.788, 0.0, 0.0], [-5.394, 9.343, 0.0], [0.0, 0.0, 28.0]], "adsorbate": ["C -3.12 1.66 3.24", "C -2.39 1.33 1.99", "O -2.86 1.65 0.89", "O -1.27 0.68 2.16", "H -2.43 1.83 4.06", "H -3.75 0.80 3.50", "H -3.76 2.52 3.08", "H -0.80 0.43 1.31"], "nearest_atoms_of_the_slab": ["O 0.00 0.00 0.00", "Ru -2.67 1.54 -1.23", "Ru -1.40 -0.85 -1.20", "Ru 0.03 1.64 -1.20", "O -5.37 -0.02 -0.05", "O -2.67 4.65 -0.05", "Ru -5.39 1.63 -1.19", "Ru -4.11 3.85 -1.19", "Ru -3.95 -0.85 -1.18", "Ru -1.24 3.84 -1.18", "Ru 1.45 -0.84 -1.17"]}, "run_times": ["the RPA on PBEsol's orbitals, in the DFT code (76 atoms): 184 s on one H200.", "the RPA on PBEsol's orbitals, in the DFT code (68 atoms): 197 s on one H100.", "the RPA on PBEsol's orbitals, for the free adsorbate, in the DFT code (8 atoms): 24 s on one H100."]}